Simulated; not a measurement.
{"formula": "Sc2MnInC", "space_group": "P4/mmm", "property": "plasma frequency and Fermi velocity", "method": {"name": "r²SCAN", "program": "The DFT code and BoltzTraP2 26.3.1", "known_error": "In our tests on 28 metals, its plasma frequencies missed the measured ones by 13% in the median and were mostly too high, most of all in the magnets Fe and FeSn, at 1.7 and 2.6 times the measured."}, "notes": ["BoltzTraP2 interpolated the bands from 126 irreducible k-points. The sums over the Fermi surface are at 300 K, without spin–orbit coupling. The plasma frequency is Drude's, unscreened. All electrons are taken to have one mean free path λ, which isn't calculated. Correlations that make electrons heavier are left out.", "These are the figures of the magnetic order that is given, and can change much with that order.", "The remaining notes are on the crystal's structure and ground state.", "r²SCAN can give a metal moments that are too large, or that the real one lacks, and can choose the wrong order."], "structure": {"cell": {"a": 4.567, "c": 4.049}, "sites": [["Sc", "2e", 0, 0.5, 0.5], ["Mn", "1a", 0, 0, 0], ["In", "1c", 0.5, 0.5, 0], ["C", "1b", 0, 0, 0.5]], "relaxed_in": "r²SCAN", "starting_structure": "a calculated one from the Alexandria database"}, "values": {"plasma_frequency_eV": 3.27, "rms_fermi_velocity_1e5_m_per_s": 4.57, "resistivity_times_mean_free_path_1e-16_ohm_m2": 23.5, "lowest_plasma_frequency_eV": 2.89, "highest_plasma_frequency_eV": 3.45, "resistivity_times_mean_free_path_along_best_axis_1e-16_ohm_m2": 21.6, "resistivity_times_mean_free_path_along_worst_axis_1e-16_ohm_m2": 28.5}, "ground_state": {"method": "r²SCAN", "program": "dft", "energy_above_hull_meV_per_atom": 0, "magnetic_order": "antiferromagnetic"}, "notes_on_the_results": {"notes": ["The plasma frequency is 3.45 eV in the ab plane and 2.89 along c, with a root mean square of 3.27. On their own k-mesh, these sums have 0.33 states per eV and atom at the Fermi level.", "The resistivity times λ is 21.6 × 10⁻¹⁶ Ω m² in the ab plane and 28.5 along c, with a harmonic mean of 23.5."]}, "run_times": {"this_property": ["r²SCAN single point with band energies, 3 runs (10 atoms, 512 k-points, spin-polarised): from 14 s (bands at 50 k-points) to 18 s (bands at 320 k-points) on 16 vCPUs (AMD EPYC), summing to 47 s.", "BoltzTraP2, band interpolation and Boltzmann transport, 2 runs (10 atoms, 8 bands): 5 s (50 irreducible k-points) and 8 s (126 irreducible k-points) on 4 vCPUs (Intel Xeon).", "Together these used 13 vCPU-minutes."]}}